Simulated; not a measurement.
{"formula": "Pb3GaCl7", "space_group": "C2/m", "property": "electric field gradients and quadrupole couplings", "method": {"name": "r²SCAN+rVV10", "program": "dft", "known_error": "In our tests on 74 crystals, 83 quadrupole couplings of various elements lay typically 10% from the measured ones, and within 25% four times in five, though small ones can be far off."}, "notes": ["The gradients are for atoms at rest. Vzz is the tensor's principal value of largest size. A coupling is the size of eQVzz/h, for the isotope's tabulated quadrupole moment Q (Stone, IAEA, INDC(NDS)-0833, 2021). A site's number counts its element's sites in the structure's order.", "Spin–orbit coupling is left out, which can move the gradients at and beside Pb. In our tests it moved some heavy elements' by next to nothing, and Bi's in Bi₂Se₃ by over half.", "We haven't compared a gradient at Pb1 and Pb2 with measurement, so the known error doesn't cover it.", "The remaining notes are on the crystal's structure and ground state.", "Without spin–orbit coupling, the gap in r²SCAN+rVV10 of a halide of Tl or Pb is typically about 10% too narrow.", "With spin–orbit coupling a gap in r²SCAN+rVV10 is usually too narrow, so it needn't be nearer the real one than the gap without."], "caution": "Some of these results are doubtful; see the notes after them.", "values": {"sites": {"Ga": {"Vzz_1e21_V_per_m2": -3.9, "asymmetry": 0.05, "isotope": "69Ga", "quadrupole_coupling_size_MHz": 16.1, "highest_NQR_line_MHz": 8.06}, "Pb1": {"Vzz_1e21_V_per_m2": 10.4, "asymmetry": 0.01}, "Pb2": {"Vzz_1e21_V_per_m2": 7.17, "asymmetry": 0.2}, "Cl1": {"Vzz_1e21_V_per_m2": -9.44, "asymmetry": 0.95, "Vzz_axis": "at 90° to its shortest bond (to Pb)", "isotope": "35Cl", "quadrupole_coupling_size_MHz": 18.6, "highest_NQR_line_MHz": 10.6}, "Cl2": {"Vzz_1e21_V_per_m2": 0.79, "asymmetry": 0.43, "Vzz_axis": "towards a neighbouring Pb", "isotope": "35Cl", "quadrupole_coupling_size_MHz": 1.56, "highest_NQR_line_MHz": 0.804}, "Cl3": {"Vzz_1e21_V_per_m2": -4.79, "asymmetry": 0.39, "Vzz_axis": "at 78° to its shortest bond (to Pb)", "isotope": "35Cl", "quadrupole_coupling_size_MHz": 9.47, "highest_NQR_line_MHz": 4.86}}}, "structure": {"cell": {"a": 9.003, "b": 10.738, "c": 6.929, "beta": 110.13}, "sites": [["Ga", "2a", 0, 0, 0], ["Pb", "2b", 0, 0.5, 0], ["Pb", "4h", 0, 0.2668, 0.5], ["Cl", "2c", 0, 0, 0.5], ["Cl", "4i", 0.3341, 0, 0.2843], ["Cl", "8j", 0.1735, 0.2875, 0.2164]], "relaxed_in": "r²SCAN+rVV10", "starting_structure": "a guess, made by putting other elements into a known structure and scaling its cell"}, "ground_state": {"method": "r²SCAN+rVV10", "program": "dft", "energy_above_hull_meV_per_atom": 121, "magnetic_order": "none"}, "notes_on_the_results": {"notes": ["By Löwdin's projections, Cl1's p orbital along the axis of Vzz holds 1.95 electrons, and the two across it 1.77 each on average; Cl2's p orbital along the axis of Vzz holds 1.81 electrons, and the two across it 1.82 each on average; Cl3's p orbital along the axis of Vzz holds 1.89 electrons, and the two across it 1.79 each on average. These counts move charge from anions to cations, so they compare only between sites with like neighbours, and to about 0.03 electron. In our tests an imbalance of under 0.2 electron followed the gradient poorly.", "Where the asymmetry is near 1, Vzz's sign and axis say little."]}, "run_times": {"this_property": ["r²SCAN+rVV10 single point with electric field gradients (11 atoms, 144 k-points): 14 s on 16 vCPUs (Intel Xeon).", "r²SCAN+rVV10 single point (11 atoms, 144 k-points): 17 s on 16 vCPUs (Intel Xeon).", "Together these used 8.3 vCPU-minutes."]}}